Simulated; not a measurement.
{"formula": "WFeP", "space_group": "P2_1/m", "property": "plasma frequency and Fermi velocity", "method": {"name": "r²SCAN", "program": "The DFT code and BoltzTraP2 26.3.1", "known_error": "In our tests on 28 metals, its plasma frequencies missed the measured ones by 13% in the median and were mostly too high, most of all in the magnets Fe and FeSn, at 1.7 and 2.6 times the measured."}, "notes": ["BoltzTraP2 interpolated the bands from 1885 irreducible k-points. The sums over the Fermi surface are at 300 K, without spin–orbit coupling. The plasma frequency is Drude's, unscreened. All electrons are taken to have one mean free path λ, which isn't calculated. Correlations that make electrons heavier are left out.", "These are the figures of the magnetic order that is given, and can change much with that order.", "The remaining notes are on the crystal's structure and ground state.", "r²SCAN puts the magnetic metals Cr, Fe and Co too low in energy beside many of their compounds, so one that has been made can seem unstable, most of all where that element is among its competing phases."], "caution": "The crystal's structure or ground state is in some doubt; see the notes after the results.", "values": {"plasma_frequency_eV": 1.79, "rms_fermi_velocity_1e5_m_per_s": 1.5, "resistivity_times_mean_free_path_1e-16_ohm_m2": 25.1, "lowest_plasma_frequency_eV": 1.51, "highest_plasma_frequency_eV": 2.11, "resistivity_times_mean_free_path_along_best_axis_1e-16_ohm_m2": 19.4, "resistivity_times_mean_free_path_along_worst_axis_1e-16_ohm_m2": 34.5, "spin_polarisation_of_current_percent": 1}, "structure": {"cell": {"a": 5.801, "b": 3.701, "c": 10.021, "beta": 90.36}, "sites": [["W", "2e", 0.0267, 0.25, 0.2123], ["W", "2e", 0.5306, 0.25, 0.118], ["W", "2e", 0.6513, 0.25, 0.42], ["Fe", "2e", 0.0171, 0.25, 0.5884], ["Fe", "2e", 0.1391, 0.25, 0.9571], ["Fe", "2e", 0.6351, 0.25, 0.7097], ["P", "2e", 0.2328, 0.25, 0.4137], ["P", "2e", 0.2682, 0.25, 0.7503], ["P", "2e", 0.7664, 0.25, 0.9181]], "relaxed_in": "r²SCAN", "starting_structure": "a calculated one from the Alexandria database"}, "ground_state": {"method": "r²SCAN", "program": "dft", "energy_above_hull_meV_per_atom": 46, "magnetic_order": "ferrimagnetic", "kind_of_order_is_decided_in_this_method": false}, "notes_on_the_results": {"notes": ["The plasma frequency is 2.11 eV at 8° from a, 1.69 along b and 1.51 at 8° from the normal to the ab plane, with a root mean square of 1.79.", "The resistivity times λ is 19.4 × 10⁻¹⁶ Ω m² at 10° from a, 25.6 along b and 34.5 at 10° from the normal to the ab plane, with a harmonic mean of 25.1.", "The mean plasma frequency is 1.27 eV for the majority spin and 1.26 eV for the minority spin, which add in squares. In these sums the two spins have 0.38 and 0.27 states per eV and atom, with root-mean-square velocities of 1.40 and 1.63 × 10⁵ m/s. With one relaxation time, the current's spin polarisation is 1%, in favour of the majority spin.", "The remaining notes are on the crystal's structure and ground state.", "Another structure of this formula, one built by analogy with a form of MoFeP, in space group Pnma, lies 21 meV per atom below the crystal.", "The magnetic order is undecided, since the lowest states are too close to rank with confidence. DFT often gives a metal weak moments that the real one lacks, so this one's may not be real."]}, "run_times": {"this_property": ["r²SCAN single point with band energies, 11 runs (18 atoms, 440 k-points, spin-polarised): from 44 s (bands at 267 k-points) to 4.2 min (bands at 471 k-points) on 16 vCPUs, summing to 20 min.", "BoltzTraP2, band interpolation and Boltzmann transport, 4 runs (18 atoms): from 4 s (15 bands, 104 irreducible k-points) to 17 s (16 bands, 1,885 irreducible k-points) on 4 vCPUs (Intel Xeon), summing to 33 s.", "Together these used 5.3 vCPU-hours."]}}